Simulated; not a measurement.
{"material": "amorphous Ti₉₀Ge₁₀ oxide", "family": "optical oxide films and glasses", "design": {"base": "Ti", "second": "Ge", "second_percent": 10, "third": null, "third_percent": 0, "fourth": null, "fourth_percent": 0}, "nominal_atomic_percent": {"Ge": 3.33, "O": 66.67, "Ti": 30.0}, "method": "The learned potential PET-MAD-S 1.6 cooled 6 melts of about 100 atoms (starting temperature 2700 to 3300 K) at 60 to 73 K/ps, with its pressure corrected to DFT's, to 45% of their starting temperature, and then to 300 K in a few ps. r²SCAN+rVV10 then relaxed each glass's atoms and volume at 0 K. Springs kept the hot anions from pairing. So fast a quench leaves more disorder than a real glass has, and the composition may really crystallise or unmix. VASP then calculated the cells in r²SCAN+rVV10 at one k-point, without spin. A learned potential proposes how the ions follow a strain or a field, and directions in which it slides are pinned. That can leave one cell's modulus a fifth too high. The moduli are Voigt's averages, an upper bound. Neighbours are counted within 1.32 times the cation's usual distance to its three nearest anions, and their means are over the cations. The mean bond length averages each kind of bond's median. The formation energy is from the elements' crystals and molecules, with no correction. The electrons' responses are plain r²SCAN's. The spectrum is of independent electrons on a finer mesh, with the empty bands raised by HSE06's shift. Tauc's line is fitted where α is 30,000 to 200,000 per cm, and no gap is given where it ends well below the cells' lowest transitions. The index is at 633 nm, from ε∞ in a finite field, with that spectrum's dispersion.", "check_against_measurements": {"summary": "Against measurements on dense films and bulk glasses of oxides and oxynitrides, this method's mean error, and its root-mean-square error in a change, were: density 1% low and 5% (45 cases); Young's modulus 18% low and 21% (29 cases); index 1% high and 3% (34 cases); dielectric constant κ 3% low and 37% (76 cases); Tauc gap 13% low and 23% (31 cases, and 1 with no value). Over amorphous materials of all sorts, they were 1% high and 2% for 50 bond lengths, and 1% high and 13% for 53 coordination numbers. No formation energy or thermal conductivity was compared.", "properties": {"density": {"bar": "met", "least_change_taken_as_resolved": "12%"}, "Young's modulus": {"bar": "missed, with an error in a change of 21% (23% among films), against a bar of 11% and 64% for predicting no change", "least_change_taken_as_resolved": "26%"}, "refractive index": {"bar": "missed, with an error in a change of 4.1% among films, against a bar of 3.5% and 19% for predicting no change", "least_change_taken_as_resolved": "7%"}, "dielectric constant κ": {"bar": "missed, with an error in a change of 37% (45% among films), against a bar of 15% and 90% for predicting no change", "least_change_taken_as_resolved": "57%"}, "Tauc gap": {"bar": "missed, with an error in a change of 23%, against a bar of 9% and 39% for predicting no change", "least_change_taken_as_resolved": "26%"}, "mean bond length": {"bar": "missed, with an error in a change of 2.7% among films, against a bar of 2% and 22% for predicting no change", "least_change_taken_as_resolved": "4%"}, "mean coordination number": {"bar": "missed, with an error in a change of 13% (15% among films), against a bar of 10% and 69% for predicting no change", "least_change_taken_as_resolved": "17%"}}}, "density_g_per_cm3": {"mean": 4.015, "standard_error": 0.041, "cells": 6}, "youngs_modulus_gpa": {"mean": 119.504, "standard_error": 3.555, "cells": 6}, "refractive_index": {"mean": 2.382, "standard_error": 0.022, "cells": 4}, "static_dielectric_constant": {"mean": 28.8, "standard_error": 1.615, "cells": 4}, "tauc_gap_ev": {"mean": 3.969, "standard_error": 0.094, "cells": 4}, "mean_coordination": {"mean": 5.545, "standard_error": 0.054, "cells": 6}, "mean_bond_length_angstrom": {"mean": 1.924, "standard_error": 0.005, "cells": 6}, "formation_energy_ev_per_atom": {"mean": -3.124, "standard_error": 0.011, "cells": 6}, "neighbours": {"Ge": {"O": {"number": 4.6, "median_distance_angstrom": 1.784}}, "O": {"Ge": {"number": 0.23, "median_distance_angstrom": 1.784}, "Ti": {"number": 2.542, "median_distance_angstrom": 1.937}}, "Ti": {"O": {"number": 5.65, "median_distance_angstrom": 1.937}}}, "spectrum": {"note": "Near and below the gap it includes the defect states that so fast a quench leaves.", "photon_energy_ev": [3.0, 3.5, 4.0, 4.5, 5.0, 5.5, 6.0, 6.5, 7.0], "epsilon_2": [0.0, 0.0, 0.07, 1.217, 4.353, 6.91, 7.182, 6.558, 5.931]}, "notes_on_the_results": {"remarks": ["HSE06's highest filled and lowest empty levels at Γ, which may be a defect's, lie 3.90, 3.98, 4.09, 4.08 eV apart in the cells. It puts the six levels on each side of the gap 1.20 eV further apart, on average, than r²SCAN does.", "Tauc's line is fitted to the cells' mean r²SCAN spectrum of independent electrons, raised by that much, where α is 30,000 to 200,000 cm⁻¹. α first reaches 10,000 cm⁻¹ at 4.10 eV and 100,000 cm⁻¹ at 4.55 eV.", "The cells' own indices are 2.441, 2.373, 2.334, 2.378, and those cells' mean density is 4.023 g/cm³."]}, "run_times": ["melt and quench on the learned potential PET-MAD-S 1.6 (with VASP's single points, to correct its pressure), 6 runs (99 to 102 atoms): 7,593 to 8,027 s each on 4 vCPUs (AMD EPYC).", "r²SCAN+rVV10 relaxation in VASP, 6 runs (99 to 102 atoms): 812 to 11,919 s each on 16 vCPUs (AMD EPYC, Intel Xeon).", "r²SCAN response to a field in VASP, 4 runs (99 to 102 atoms): 1,105 to 1,936 s each on 16 vCPUs (AMD EPYC, Intel Xeon).", "r²SCAN+rVV10 force constants in VASP, 4 runs (99 to 102 atoms): 1,087 to 3,791 s each on 16 vCPUs (AMD EPYC, Intel Xeon).", "r²SCAN+rVV10 elastic constants in VASP, 6 runs (99 to 102 atoms): 2,260 to 7,213 s each on 16 vCPUs (AMD EPYC).", "HSE06 levels in VASP, 4 runs (99 to 102 atoms): 214 to 379 s each on 16 vCPUs (AMD EPYC).", "r²SCAN optical spectrum in VASP, 4 runs (99 to 102 atoms): 500 to 949 s each on 16 vCPUs (AMD EPYC)."]}